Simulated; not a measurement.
{"formula": "Pb4V2O4(Se2O5)(SeO3)4", "space_group": "Fdd2", "property": "the gap in a hybrid whose exact exchange follows the crystal's screening at every distance", "method": {"name": "a range-separated dielectric-dependent hybrid, starting from the crystal as relaxed in HSE06", "program": "dft", "run_in": "DD-RSH-CAM with spin–orbit coupling", "in_general": "DD-RSH-CAM (Chen et al., 2018, Phys. Rev. Materials 2, 073803) has full exact exchange at short range, and at long range a share 1/ε∞, by r²SCAN. Elements beyond Ni bring spin–orbit coupling, except beside some lanthanides. Zero-point motion is omitted. On 37 semiconductors without O or Cu, at measured cells, its mean error was 0.16 eV, and plain HSE06's 0.22. Many oxides' gaps are 0.5 to 1 eV too wide. The DFT code gives the permittivity, the screening and the levels. Our own scripts fit the range, and find the band edges, taking levels between the k-mesh's points from a like hybrid of shorter range.", "caveats": ["Where a band edge is made of d levels whose shell isn't full, DD-RSH-CAM's gap can be far too wide: by 1 to 3 eV in the monoxides from MnO to NiO (Liu et al., 2020, J. Phys.: Condens. Matter 32, 015502). In our tests it is 0.7 eV too wide in TiO₂, whose shell is empty, and in LiCoO₂, whose cobalt has no moment, it is 6.5 eV where HSE06 gives 4.2."]}, "notes": ["Where a band edge is made of d levels whose shell isn't full, DD-RSH-CAM's gap can be far too wide: by 1 to 3 eV in the monoxides from MnO to NiO (Liu et al., 2020, J. Phys.: Condens. Matter 32, 015502). In our tests it is 0.7 eV too wide in TiO₂, whose shell is empty, and in LiCoO₂, whose cobalt has no moment, it is 6.5 eV where HSE06 gives 4.2."], "structure": {"cell": {"a": 12.468, "b": 25.67, "c": 13.298}, "sites": [["Pb", "16b", 0.1061, 0.2058, 0], ["Pb", "16b", 0.1151, 0.1299, 0.7078], ["V", "16b", 0.1141, 0.1333, 0.2572], ["Se", "16b", 0.097, 0.0623, 0.9529], ["Se", "16b", 0.1026, 0.4451, 0.7273], ["Se", "16b", 0.1199, 0.0247, 0.5111], ["O", "8a", 0, 0, 0.4507], ["O", "16b", 0.0102, 0.4259, 0.5297], ["O", "16b", 0.0238, 0.4009, 0.7895], ["O", "16b", 0.0527, 0.2009, 0.5639], ["O", "16b", 0.0448, 0.061, 0.8367], ["O", "16b", 0.0676, 0.0534, 0.6125], ["O", "16b", 0.0691, 0.1659, 0.1622], ["O", "16b", 0.0759, 0.2206, 0.8064], ["O", "16b", 0.0808, 0.1553, 0.3941], ["O", "16b", 0.0722, 0.3315, 0.4694], ["O", "16b", 0.087, 0.3707, 0.2012]], "relaxed_in": "HSE06", "starting_structure": "a measured one from the Crystallography Open Database"}, "values": {"band_gap_by_DD-RSH-CAM_in_eV": 5.22, "excess_of_the_least_direct_gap_over_the_band_gap_by_DD-RSH-CAM_in_eV": 0, "electronic_permittivity_by_r²SCAN": 3.91, "inverse_range_of_the_screening_in_Å⁻¹": 1.28}, "notes_on_the_results": {"notes": ["The DFT code calculated the crystal as relaxed in HSE06, with no atom moved, and made its orbitals self-consistent in the dielectric-dependent hybrid DD-RSH-CAM. Here its share of exact exchange falls from 100% at short range to 25.6% at long range, and the rest is PBE's. The share is half way down when two electrons are 0.37 Å apart.", "The share at long range is the inverse of the electronic permittivity, which by perturbation theory in r²SCAN is 3.91, the mean of the principal values 3.73, 3.96 and 4.04.", "The inverse range, μ = 1.28 Å⁻¹, is fitted to the screening, as calculated at 2432 wavevectors in the random-phase approximation on r²SCAN's bands.", "Band gap in DD-RSH-CAM, with spin–orbit coupling: 5.22 eV, direct, at Γ. Without the coupling the band gap is 5.27 eV.", "r²SCAN's own gap on this structure, without the coupling, is 2.71 eV."]}, "run_times": {"this_calculation": ["r²SCAN DFPT permittivity and Born charges with their ground state (66 atoms, 16 k-points, further k-points of its own for the field's response): 85 s on 16 vCPUs (AMD EPYC).", "RPA@r²SCAN dielectric matrix at one q-point with its ground state (66 atoms, 1 k-point, 4,439 empty bands, 100 eV screening cutoff): 4.7 min on 16 vCPUs (AMD EPYC).", "DD-RSH-CAM single point (66 atoms, 9 k-points): 16 min on 32 vCPUs (Intel Xeon).", "r²SCAN+SOC single point with band energies (66 atoms, 9 k-points, with a search for the band edges over many further k-points): 89 s on 16 vCPUs (AMD EPYC).", "DD-RSH-CAM+SOC single point (66 atoms, 9 k-points): 59 min on 32 vCPUs (AMD EPYC).", "DD-RSH-CAM's screened stand-in+SOC single point with band energies (66 atoms, 9 k-points, bands at 1 k-point): 5.1 h on 8 vCPUs (AMD EPYC).", "Together these used 82 vCPU-hours."]}}